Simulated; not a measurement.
{"formula": "FeCuSb4", "space_group": "P2/m", "property": "magnetic moments under pressure", "method": {"name": "r²SCAN, from cells of slightly less and more volume with the shape and atoms relaxed, at 0 K", "program": "dft", "known_error": "In our tests of r²SCAN on three strongly magnetic metals, the net moment's fall with pressure was within 12% of the measured one in two of them, but three times too small in YFe₂, and in 29 crystals whose d ln m/d ln V was 1 or more, another meta-GGA found no magnetic order in half, and typically differed by a factor of two in the rest."}, "notes": ["The values leave out spin–orbit coupling.", "The remaining notes are on the crystal's structure and ground state.", "r²SCAN puts the magnetic metals Cr, Fe and Co too low in energy beside many of their compounds, so one that has been made can seem unstable, most of all where that element is among its competing phases.", "r²SCAN can give a metal moments that are too large, or that the real one lacks, and can choose the wrong order."], "caution": "Some of these results are doubtful; see the notes after them.", "structure": {"cell": {"a": 5.45, "b": 3.775, "c": 6.485, "beta": 89.76}, "sites": [["Fe", "1a", 0, 0, 0], ["Cu", "1h", 0.5, 0.5, 0.5], ["Sb", "2m", 0.1982, 0, 0.6462], ["Sb", "2n", 0.2867, 0.5, 0.1352]], "relaxed_in": "r²SCAN", "starting_structure": "a calculated one from the Open Quantum Materials Database"}, "values": {"log_moment_slope_with_log_volume": null, "hydrostatic_bulk_modulus_GPa": null}, "ground_state": {"method": "r²SCAN", "program": "dft", "energy_above_hull_meV_per_atom": 91, "magnetic_order": "antiferromagnetic", "kind_of_order_is_decided_in_this_method": false}, "notes_on_the_results": {"notes": ["Under pressure the cell's shape doesn't follow smoothly, so the numbers that follow may be far off, and don't count as results. With 2% less and more volume (steps of 0.02 in ln V), and the shape and atoms relaxed, in the same magnetic order, the pressure changes by +1.73 and −1.56 GPa, which is a bulk modulus of 82.2 GPa. Each 1% of volume changes a by 0.69%, b by 0.00% and c by 0.31%, and the angles too. The integral of the spin density's size, which is 0.42 μB per atom, changes by −4.95% when squeezed and by +5.13% when stretched, so d ln m/d ln V is 2.52.", "The remaining notes are on the crystal's structure and ground state.", "The magnetic order is undecided, since the lowest states are too close to rank with confidence.", "In its magnetic order, a distortion shifts atoms by up to 0.01 Å, which is averaged out in the structure that is given."]}, "run_times": {"this_property": ["r²SCAN relaxation in a fixed cell, 9 runs (24 atoms, 160 k-points, spin-polarised): from 1.8 min (1 step) to 3.8 min (4 steps) on 16 vCPUs, summing to 27 min."]}}